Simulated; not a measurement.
{"formula": "Ba2F5", "space_group": "Ibam", "property": "magnetic ground state among collinear orders", "method": {"name": "r²SCAN", "program": "dft", "known_error": "On oxides and halides that come out as metals without a U in our tests, it told rightly whether a magnet has a net moment or is an antiferromagnet in 25 of 44, and gave moments to 32 of 38 that have no magnetic order. Its competing phases and elements may have used one too. Put on one zero, their energies agreed within 0.13 meV per atom in nine of ten, but about one magnetic run in fifty ended in another state."}, "notes": ["The moments are spins alone, and a site's is that within a sphere whose radius is about 0.4 of its atom's shortest bond.", "A label such as F1 counts that element's sites, in the structure's order.", "Without a U, r²SCAN can turn an insulating oxide or halide with moments into a metal.", "r²SCAN can give a metal moments that are too large, or that the real one lacks, and can choose the wrong order."], "caution": "Some of these results are doubtful; see the notes after them.", "values": {"magnetic_order": "ferromagnetic", "kind_of_order_is_decided_in_this_method": false, "net_moment_μB_per_formula_unit": 1.0, "magnetisation_T": 0.098, "site_moments_μB": {"F1": 0.34, "F2": 0.33}, "spin_polarisation_at_fermi_level_percent": -100, "whole_band_gap_of_the_insulating_spin_eV": 8.4, "list_of_orders": [{"order": "parallel spins", "energy_meV_per_magnetic_atom": 0}, {"order": "spins opposed in all of the F1–F2 pairs at 3.26 Å and all of the F2–F2 pairs at 3.52 Å", "energy_meV_per_magnetic_atom": 0.4}, {"order": "spins opposed in none of the F1–F2 pairs at 3.26 Å and all of the F2–F2 pairs at 3.52 Å", "energy_meV_per_magnetic_atom": 0.6}]}, "structure": {"cell": {"a": 6.994, "b": 13.759, "c": 4.93}, "sites": [["Ba", "8j", 0.231, 0.3824, 0], ["F", "4a", 0, 0, 0.25], ["F", "8g", 0, 0.2369, 0.25], ["F", "8j", 0.1428, 0.5748, 0]], "relaxed_in": "r²SCAN", "starting_structure": "a calculated one from the Alexandria database"}, "ground_state": {"method": "r²SCAN", "program": "dft", "energy_above_hull_meV_per_atom": 19}, "notes_on_the_results": {"notes": ["By their coarse meshes of k-points, the list's energies can be several meV off.", "The polarisation is averaged over about 0.1 eV, and is negative since it favours the minority spin.", "The magnetic order is undecided, since the lowest states are too close to rank with confidence. One of them has opposed spins and no net moment, and the values are for another.", "This is the lowest state found from 25 collinear starts. The list's distances and energies, per magnetic atom, are from rougher runs with fewer k-points, on the structure relaxed from parallel spins. With the full k-points, and relaxed only where that promised a gain, the best other state lies 0.1 meV per magnetic atom higher. The list leaves out further states, from +0.6 up. The atoms that count as magnetic here are 3/5 of the F.", "It is a half-metal, with its gap in the majority spin."]}}